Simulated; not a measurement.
{"formula": "LaMgPt2", "space_group": "R-3m", "property": "relaxed structure and formation energy", "method": {"name": "r²SCAN", "program": "our DFT code", "known_error": "On alloys and other crystals with few anions or none in our tests, it missed measured formation enthalpies by 0.05 eV per atom and volumes by 1.5% on average. Its competing phases and elements may have used any of our builds. Put on one zero, their energies agreed within 0.13 meV per atom in nine of ten, but about one magnetic run in fifty ended in another state."}, "notes": ["A learned potential took the relaxation's first steps, and DFT finished it. No distortion of lower symmetry was looked for, except any that an order of spins or orbitals brings, so the crystal may be unstable against one.", "The values with spin–orbit coupling rest on a further run, with no atom moved. All the others leave it out. In our tests on six compounds, our DFT code and VASP differed by 0.01 eV per atom on average in the coupling's effect on the formation energy.", "The hull is built from a list of measured and predicted phases of these elements, in the same method. Most of those were relaxed by a learned potential and then loosely by DFT, which in a few left the potential's cell as it was.", "In our tests the cohesive energies of 22 transition metals missed by 0.4 eV per atom on average, and a compound carries its elements' errors in proportion.", "The states at the Fermi level are averaged over about 0.1 eV.", "The formation energy is relative to double hcp La, hcp Mg and fcc Pt."], "values": {"formation_energy_eV_per_atom": -1.054, "energy_above_hull_meV_per_atom": 39, "cohesive_energy_eV_per_atom": 5.3, "band_gap_eV": 0.0, "states_at_fermi_level_per_eV_per_atom": 0.31, "unenhanced_sommerfeld_coefficient_mJ_per_K2_per_mol_of_atoms": 0.72, "density_g_per_cm3": 10.65, "volume_Å3_per_atom": 21.57, "magnetic_order": "none", "formation_energy_with_spin_orbit_eV_per_atom": -1.005, "band_gap_with_spin_orbit_eV": 0.0, "states_at_fermi_level_with_spin_orbit_per_eV_per_atom": 0.33, "dimensions_of_bonding": 3, "is_polar": false, "nearest_neighbours_Å": {"Mg–Pt": 2.68, "La–Pt": 3.14}, "neighbours": {"La": "8 Pt (6 at 3.14 and 2 at 3.18 Å) and 6 Mg at 3.58 Å", "Mg": "6 Pt at 2.68 Å and 6 La at 3.58 Å [distorted icosahedron]", "Pt": "3 Mg at 2.68 Å, 3 Pt at 2.94 Å and 4 La (3 at 3.14 and 1 at 3.18 Å)"}, "lowest_mixture_of_other_formulas": [{"formula": "LaPt", "space_group": "Cmcm", "share_of_atoms": 0.5, "formation_energy_eV_per_atom": -1.273, "structure_is_from": "the Materials Project"}, {"formula": "MgPt", "space_group": "P4/mmm", "share_of_atoms": 0.5, "formation_energy_eV_per_atom": -0.912, "structure_is_by_analogy": true}], "energy_above_that_mixture_meV_per_atom": 39}, "structure": {"cell": {"a": 4.479, "c": 14.898}, "sites": [["La", "3a", 0, 0, 0], ["Mg", "3b", 0, 0, 0.5], ["Pt", "6c", 0, 0, 0.2134]], "relaxed_in": "r²SCAN", "before_relaxation": {"source": "a calculated one from the Alexandria database", "space_group": "R-3m", "cell": {"a": 4.527, "c": 14.718}, "sites": [["La", "3a", 0, 0, 0], ["Mg", "3b", 0, 0, 0.5], ["Pt", "6c", 0, 0, 0.2146]]}}, "notes_on_the_results": {"notes": ["Learned potentials relaxed some other structures of this formula and put them higher, and DFT didn't calculate them. The nearest is in space group Fm-3m, and is estimated to lie about 140 meV per atom higher.", "The relaxed crystal is itself among the listed phases, one from Alexandria.", "No lower state came from starting with parallel or opposed spins."]}, "run_times": {"relaxation_and_ground_state": ["The learned potential PET-MAD, first guess at the structure, which DFT may not use (4 atoms): 12 s on 4 vCPUs (Intel Xeon).", "Our DFT code, r²SCAN single point, 7 runs: from 5 s (4 atoms, 432 k-points, light settings) to 14 s (8 atoms, 256 k-points, spin-polarised, light settings) on 4 vCPUs, summing to 56 s.", "Our DFT code, r²SCAN single point, 2 runs (8 atoms, spin-polarised, light settings): 10 s (216 k-points) and 10 s (256 k-points) on 16 vCPUs (AMD EPYC).", "Our DFT code, r²SCAN relaxation (4 atoms, 675 k-points, 5 steps): 14 s on 4 vCPUs (Intel Xeon).", "Our DFT code, r²SCAN relaxation (4 atoms, 2,700 k-points, 5 steps): 13 s on 16 vCPUs (AMD EPYC).", "Our DFT code, r²SCAN single point with band energies (4 atoms, 675 k-points, bands at 264 k-points): 15 s on 4 vCPUs (AMD EPYC).", "Our DFT code, r²SCAN single point with density of states (4 atoms, 2,000 k-points): 25 s on 4 vCPUs (Intel Xeon).", "Our DFT code, r²SCAN+SOC single point with density of states (4 atoms, 2,000 k-points): 16 s on 16 vCPUs (AMD EPYC).", "Together these used 21 vCPU-minutes."]}}